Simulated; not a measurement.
{"formula": "Ba2Nd2Co4O11", "space_group": "P2/m", "property": "plasma frequency and Fermi velocity", "method": {"name": "r²SCAN+U (U = 2.3 eV on Co)", "program": "Our DFT code and BoltzTraP2 26.3.1", "known_error": "In our tests on 28 metals, its plasma frequencies missed the measured ones by 13% in the median and were mostly too high, most of all in the magnets Fe and FeSn, at 1.7 and 2.6 times the measured."}, "notes": ["BoltzTraP2 interpolated the bands from 888 irreducible k-points. The sums over the Fermi surface are at 300 K, without spin–orbit coupling. The plasma frequency is Drude's, unscreened. All electrons are taken to have one mean free path λ, which isn't calculated. Correlations that make electrons heavier are left out.", "These figures depend on the U, and this method can leave a real Mott insulator metallic.", "These are the figures of the magnetic order that is given, and can change much with that order.", "The remaining notes are on the crystal's structure and ground state.", "A real form can lie above another if it is made at high pressure or temperature. DFT can also misrank two forms, as r²SCAN puts rutile above anatase, and hcp Co above bcc.", "Nd is calculated as trivalent, with its 4f electrons held in the core, so their moment and levels are left out. Its PAW file is pslibrary's, regenerated with an added f projector that was set by agreement with VASP.", "r²SCAN+U can choose the wrong magnetic order, or give one to a crystal that really has none.", "With a U, an order of the d orbitals can distort a crystal far more than it really does."], "caution": "Some of these results are doubtful; see the notes after them.", "structure": {"cell": {"a": 7.672, "b": 3.935, "c": 7.871, "beta": 90.18}, "sites": [["Ba", "2m", 0.0002, 0, 0.7511], ["Nd", "2m", 0.4982, 0, 0.7699], ["Co", "2n", 0.2513, 0.5, 0.001], ["Co", "2n", 0.2535, 0.5, 0.4991], ["O", "1b", 0, 0.5, 0], ["O", "1e", 0.5, 0.5, 0], ["O", "1f", 0, 0.5, 0.5], ["O", "2m", 0.2691, 0, 0.9998], ["O", "2m", 0.3021, 0, 0.5011], ["O", "2n", 0.2937, 0.5, 0.7278], ["O", "2n", 0.2989, 0.5, 0.2731]], "relaxed_in": "r²SCAN+U (U = 2.3 eV on Co)", "starting_structure": "a measured one from the Crystallography Open Database"}, "values": {"plasma_frequency_eV": 1.99, "rms_fermi_velocity_1e5_m_per_s": 4.18, "resistivity_times_mean_free_path_1e-16_ohm_m2": 55.2, "lowest_plasma_frequency_eV": 0.13, "highest_plasma_frequency_eV": 2.81, "resistivity_times_mean_free_path_along_best_axis_1e-16_ohm_m2": 27.1, "resistivity_times_mean_free_path_along_worst_axis_1e-16_ohm_m2": null}, "ground_state": {"method": "r²SCAN+U", "program": "our DFT code", "energy_above_hull_meV_per_atom": 17, "magnetic_order_without_4f_moments": "antiferromagnetic"}, "notes_on_the_results": {"notes": ["The plasma frequency is 2.81 eV along b, 1.99 along a and 0.13 along c, with a root mean square of 1.99. On their own k-mesh, these sums have 0.11 states per eV and atom at the Fermi level.", "The resistivity times λ is 27.1 × 10⁻¹⁶ Ω m² along b, 57.4 along a and 9800 along c, with a harmonic mean of 55.2. A product of over 999 isn't given as a value, since it is only rough, and the k-mesh's noise can make it far too low.", "A plasma frequency under 0.2 eV may be mostly the k-mesh's noise.", "The remaining notes are on the crystal's structure and ground state.", "The crystal's structure is within 0.1 Å of space group Pmmm.", "The crystal's relaxation began in space group Pmmm with 19 atoms in the primitive cell, and didn't keep that symmetry.", "Another structure of this formula, one from the Materials Project in space group I4/mmm, lies 9 meV per atom below the crystal.", "The crystal comes out as a metal with its U, which suits insulators: a U favours moments, and an order of charges or orbitals that would open a gap can be missed."]}, "run_times": {"this_property": ["Our DFT code, r²SCAN+U single point with band energies, 13 runs (38 atoms, 200 k-points, spin-polarised): from 4.0 min (bands at 49 k-points) to 9.3 min (bands at 296 k-points) on 16 vCPUs (AMD EPYC), summing to 81 min.", "BoltzTraP2, band interpolation and Boltzmann transport, 4 runs (38 atoms, 10 bands): from 4 s (49 irreducible k-points) to 5 s (888 irreducible k-points) on 4 vCPUs, summing to 18 s.", "Together these used 22 vCPU-hours."]}}